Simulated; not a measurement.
{"formula": "Ba2MgB6O12", "space_group": "R-3", "property": "shifts of the vibrations at Γ with pressure", "method": {"name": "harmonic modes at Γ, from force constants by perturbation theory in r²SCAN, in cells with 2% less and more volume, with the shape and atoms relaxed", "program": "The DFT code, with our own scripts for the modes and their slopes", "known_error": "In our tests on 14 insulators without moments, half of 62 measured slopes, all under 10 cm⁻¹ per GPa, were met within 0.4, and nine in ten within 1.1."}, "notes": ["A Grüneisen parameter is −d ln ν/d ln V, and a slope is that times the frequency over the bulk modulus, both at zero pressure and 0 K.", "In our tests, two codes' Grüneisen parameters differed by up to 0.15 for lines above 170 cm⁻¹, and mostly by up to 0.4 for those from 90 to 150, and none under 90 was compared. For a line near 90 cm⁻¹ that pressure softens fast, they were −5.9 and −4.4.", "Polar modes are taken at their transverse frequencies.", "The remaining notes are on the crystal's structure and ground state.", "The gap in r²SCAN is typically 20 to 30% too narrow, by our tests."], "structure": {"cell": {"a": 7.079, "c": 16.611}, "sites": [["Ba", "6c", 0, 0, 0.2114], ["Mg", "3a", 0, 0, 0], ["B", "18f", 0.0563, 0.2245, 0.5885], ["O", "18f", 0.005, 0.7674, 0.0794], ["O", "18f", 0.0534, 0.2153, 0.4113]], "relaxed_in": "r²SCAN", "starting_structure": "a measured one from the Crystallography Open Database"}, "values": {"highest_mode_slope_cm-1_per_GPa": 4.9, "highest_mode_gruneisen_parameter": 0.2, "least_gruneisen_parameter_of_modes_from_50_cm-1": -0.17, "modes": [{"frequency_cm-1": 97, "symmetry": "Ag", "allowed_in": "Raman", "gruneisen_parameter": 1.5, "slope_cm-1_per_GPa": 2.3, "kinetic_energy_and_motion": "Ba 98%"}, {"frequency_cm-1": 99, "symmetry": "Eg", "allowed_in": "Raman", "gruneisen_parameter": 1.3, "slope_cm-1_per_GPa": 2.0, "kinetic_energy_and_motion": "Ba 89%"}, {"frequency_cm-1": 120, "symmetry": "Eu", "allowed_in": "infrared", "gruneisen_parameter": 2.0, "slope_cm-1_per_GPa": 3.9, "kinetic_energy_and_motion": "O 43%, Ba 39%"}, {"frequency_cm-1": 125, "symmetry": "Au", "allowed_in": "infrared", "gruneisen_parameter": 1.7, "slope_cm-1_per_GPa": 3.4, "kinetic_energy_and_motion": "O 44%, Ba 42%"}, {"frequency_cm-1": 136, "symmetry": "Eu", "allowed_in": "infrared", "gruneisen_parameter": 1.6, "slope_cm-1_per_GPa": 3.6, "kinetic_energy_and_motion": "O 79%"}, {"frequency_cm-1": 145, "symmetry": "Eg", "allowed_in": "Raman", "gruneisen_parameter": 2.0, "slope_cm-1_per_GPa": 4.7, "kinetic_energy_and_motion": "O 74%, B 17%; shifts B₃O₆ groups"}, {"frequency_cm-1": 165, "symmetry": "Eg", "allowed_in": "Raman", "gruneisen_parameter": 2.0, "slope_cm-1_per_GPa": 5.4, "kinetic_energy_and_motion": "O 84%"}, {"frequency_cm-1": 166, "symmetry": "Ag", "allowed_in": "Raman", "gruneisen_parameter": 2.1, "slope_cm-1_per_GPa": 5.6, "kinetic_energy_and_motion": "O 75%, B 25%; shifts B₃O₆ groups"}, {"frequency_cm-1": 217, "symmetry": "Ag", "allowed_in": "Raman", "gruneisen_parameter": 1.76, "slope_cm-1_per_GPa": 6.2, "kinetic_energy_and_motion": "O 85%; turns B₃O₆ groups"}, {"frequency_cm-1": 221, "symmetry": "Au", "allowed_in": "infrared", "gruneisen_parameter": 1.41, "slope_cm-1_per_GPa": 5.0, "kinetic_energy_and_motion": "O 81%; turns B₃O₆ groups"}, {"frequency_cm-1": 230, "symmetry": "Eg", "allowed_in": "Raman", "gruneisen_parameter": 1.66, "slope_cm-1_per_GPa": 6.2, "kinetic_energy_and_motion": "O 95%; bends B₃O₆ groups"}, {"frequency_cm-1": 236, "symmetry": "Au", "allowed_in": "infrared", "gruneisen_parameter": 1.25, "slope_cm-1_per_GPa": 4.7, "kinetic_energy_and_motion": "O 81%"}, {"frequency_cm-1": 246, "symmetry": "Eu", "allowed_in": "infrared", "gruneisen_parameter": 1.41, "slope_cm-1_per_GPa": 5.6, "kinetic_energy_and_motion": "O 93%; turns B₃O₆ groups"}, {"frequency_cm-1": 295, "symmetry": "Eu", "allowed_in": "infrared", "gruneisen_parameter": 1.52, "slope_cm-1_per_GPa": 7.2, "kinetic_energy_and_motion": "Mg 82%; stretches Mg–O"}, {"frequency_cm-1": 321, "symmetry": "Ag", "allowed_in": "Raman", "gruneisen_parameter": 1.14, "slope_cm-1_per_GPa": 5.9, "kinetic_energy_and_motion": "O 93%; bends B₃O₆ groups"}, {"frequency_cm-1": 342, "symmetry": "Au", "allowed_in": "infrared", "gruneisen_parameter": 1.73, "slope_cm-1_per_GPa": 9.5, "kinetic_energy_and_motion": "Mg 80%, O 19%; stretches Mg–O"}, {"frequency_cm-1": 411, "symmetry": "Eu", "allowed_in": "infrared", "gruneisen_parameter": 0.69, "slope_cm-1_per_GPa": 4.5, "kinetic_energy_and_motion": "O 95%; bends B₃O₆ groups"}, {"frequency_cm-1": 411, "symmetry": "Eg", "allowed_in": "Raman", "gruneisen_parameter": 0.59, "slope_cm-1_per_GPa": 3.9, "kinetic_energy_and_motion": "O 98%; bends B₃O₆ groups"}, {"frequency_cm-1": 492, "symmetry": "Eg", "allowed_in": "Raman", "gruneisen_parameter": 0.25, "slope_cm-1_per_GPa": 1.9, "kinetic_energy_and_motion": "O 78%, B 22%; bends B₃O₆ groups"}, {"frequency_cm-1": 499, "symmetry": "Eu", "allowed_in": "infrared", "gruneisen_parameter": 0.33, "slope_cm-1_per_GPa": 2.6, "kinetic_energy_and_motion": "O 77%, B 21%; bends B₃O₆ groups"}, {"frequency_cm-1": 600, "symmetry": "Ag", "allowed_in": "Raman", "gruneisen_parameter": 0.1, "slope_cm-1_per_GPa": 1.0, "kinetic_energy_and_motion": "O 67%, B 33%; bends B₃O₆ groups"}, {"frequency_cm-1": 605, "symmetry": "Au", "allowed_in": "infrared", "gruneisen_parameter": 0.12, "slope_cm-1_per_GPa": 1.2, "kinetic_energy_and_motion": "O 68%, B 32%; bends B₃O₆ groups"}, {"frequency_cm-1": 648, "symmetry": "Ag", "allowed_in": "Raman", "gruneisen_parameter": 0.23, "slope_cm-1_per_GPa": 2.4, "kinetic_energy_and_motion": "O 73%, B 27%; bends B₃O₆ groups"}, {"frequency_cm-1": 655, "symmetry": "Au", "allowed_in": "infrared", "gruneisen_parameter": 0.24, "slope_cm-1_per_GPa": 2.5, "kinetic_energy_and_motion": "O 69%, B 30%; bends B₃O₆ groups"}, {"frequency_cm-1": 683, "symmetry": "Eg", "allowed_in": "Raman", "gruneisen_parameter": -0.17, "slope_cm-1_per_GPa": -1.8, "kinetic_energy_and_motion": "B 86%; bends B₃O₆ groups"}, {"frequency_cm-1": 702, "symmetry": "Au", "allowed_in": "infrared", "gruneisen_parameter": -0.15, "slope_cm-1_per_GPa": -1.7, "kinetic_energy_and_motion": "B 69%, O 31%; bends B₃O₆ groups"}, {"frequency_cm-1": 704, "symmetry": "Eu", "allowed_in": "infrared", "gruneisen_parameter": -0.07, "slope_cm-1_per_GPa": -0.8, "kinetic_energy_and_motion": "B 84%, O 16%; bends B₃O₆ groups"}, {"frequency_cm-1": 751, "symmetry": "Ag", "allowed_in": "Raman", "gruneisen_parameter": -0.04, "slope_cm-1_per_GPa": -0.5, "kinetic_energy_and_motion": "B 70%, O 30%; bends B₃O₆ groups"}, {"frequency_cm-1": 786, "symmetry": "Au", "allowed_in": "infrared", "gruneisen_parameter": 0.19, "slope_cm-1_per_GPa": 2.3, "kinetic_energy_and_motion": "O 99%"}, {"frequency_cm-1": 786, "symmetry": "Ag", "allowed_in": "Raman", "gruneisen_parameter": 0.2, "slope_cm-1_per_GPa": 2.5, "kinetic_energy_and_motion": "O 99%"}, {"frequency_cm-1": 966, "symmetry": "Eu", "allowed_in": "infrared", "gruneisen_parameter": 0.16, "slope_cm-1_per_GPa": 2.4, "kinetic_energy_and_motion": "O 83%, B 17%; stretches B–O"}, {"frequency_cm-1": 974, "symmetry": "Eg", "allowed_in": "Raman", "gruneisen_parameter": 0.18, "slope_cm-1_per_GPa": 2.8, "kinetic_energy_and_motion": "O 86%; stretches B–O"}, {"frequency_cm-1": 1111, "symmetry": "Ag", "allowed_in": "Raman", "gruneisen_parameter": 0.28, "slope_cm-1_per_GPa": 4.9, "kinetic_energy_and_motion": "B 51%, O 49%; stretches B–O antisymmetrically"}, {"frequency_cm-1": 1111, "symmetry": "Au", "allowed_in": "infrared", "gruneisen_parameter": 0.28, "slope_cm-1_per_GPa": 4.9, "kinetic_energy_and_motion": "B 51%, O 49%; stretches B–O antisymmetrically"}, {"frequency_cm-1": 1233, "symmetry": "Eg", "allowed_in": "Raman", "gruneisen_parameter": 0.17, "slope_cm-1_per_GPa": 3.3, "kinetic_energy_and_motion": "B 67%, O 33%; stretches B–O"}, {"frequency_cm-1": 1238, "symmetry": "Eu", "allowed_in": "infrared", "gruneisen_parameter": 0.17, "slope_cm-1_per_GPa": 3.4, "kinetic_energy_and_motion": "B 64%, O 36%; stretches B–O"}, {"frequency_cm-1": 1423, "symmetry": "Eg", "allowed_in": "Raman", "gruneisen_parameter": 0.24, "slope_cm-1_per_GPa": 5.5, "kinetic_energy_and_motion": "B 72%, O 28%; stretches B–O"}, {"frequency_cm-1": 1428, "symmetry": "Eu", "allowed_in": "infrared", "gruneisen_parameter": 0.23, "slope_cm-1_per_GPa": 5.3, "kinetic_energy_and_motion": "B 72%, O 28%; stretches B–O"}, {"frequency_cm-1": 1519, "symmetry": "Au", "allowed_in": "infrared", "gruneisen_parameter": 0.18, "slope_cm-1_per_GPa": 4.5, "kinetic_energy_and_motion": "B 74%, O 26%; stretches B–O"}, {"frequency_cm-1": 1548, "symmetry": "Ag", "allowed_in": "Raman", "gruneisen_parameter": 0.2, "slope_cm-1_per_GPa": 4.9, "kinetic_energy_and_motion": "B 74%, O 26%; stretches B–O"}], "bulk_modulus_GPa": 62, "percent_change_of_axes_for_1_percent_of_volume": {"a": 0.19, "c": 0.63}}, "ground_state": {"method": "r²SCAN", "program": "dft", "energy_above_hull_meV_per_atom": 0, "magnetic_order": "none"}, "notes_on_the_results": {"notes": ["A separate calculation of its harmonic spectrum, by frozen waves, found no imaginary mode at its own wavevectors."]}, "run_times": {"this_property": ["r²SCAN relaxation in a fixed cell, 5 runs (21 atoms, 162 k-points): from 8 s (4 steps) to 17 s (6 steps) on 16 vCPUs (AMD EPYC), summing to 59 s.", "r²SCAN DFPT Γ-point phonons with their ground state, 3 runs (21 atoms, 50 k-points): 23 to 25 s each on 16 vCPUs (AMD EPYC), summing to 72 s.", "Together these used 35 vCPU-minutes."]}}